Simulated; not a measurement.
{"formula": "ZnSnO3", "space_group": "R-3", "property": "relaxed structure and formation energy", "method": {"name": "r²SCAN", "program": "dft", "known_error": "On oxides and halides in our tests, it missed measured formation enthalpies by 0.07 eV per atom and volumes by 1% on average. Its competing phases and elements may have used one too. Put on one zero, their energies agreed within 0.13 meV per atom in nine of ten, but about one magnetic run in fifty ended in another state."}, "notes": ["A learned potential took the relaxation's first steps, and DFT finished it. No distortion of lower symmetry was looked for, except any that an order of spins or orbitals brings, so the crystal may be unstable against one.", "The values with spin–orbit coupling rest on a further run, with no atom moved. All the others leave it out.", "The hull is built from a list of measured and predicted phases of these elements, in the same method. Most of those were relaxed by a learned potential and then loosely by DFT, which in a few left the potential's cell as it was.", "The formation energy is relative to hcp Zn, grey Sn and O₂ molecules.", "A real form can lie above another if it is made at high pressure or temperature. DFT can also misrank two forms, as r²SCAN puts rutile above anatase, and hcp Co above bcc.", "The gap of an oxide of Zn, Cd, In or tetravalent Sn in r²SCAN is often half the real one."], "structure": {"cell": {"a": 5.3, "c": 14.058}, "sites": [["Zn", "6c", 0, 0, 0.1351], ["Sn", "6c", 0, 0, 0.3503], ["O", "18f", 0.0074, 0.3061, 0.2519]], "relaxed_in": "r²SCAN", "before_relaxation": {"source": "a calculated one from the Materials Project", "space_group": "R-3", "cell": {"a": 5.379, "c": 14.295}, "sites": [["Zn", "6c", 0, 0, 0.1345], ["Sn", "6c", 0, 0, 0.35], ["O", "18f", 0.008, 0.3061, 0.2519]]}}, "values": {"formation_energy_eV_per_atom": -1.721, "energy_above_hull_meV_per_atom": 55, "cohesive_energy_eV_per_atom": 4.37, "band_gap_eV": 2.2, "gap_is_direct": false, "least_direct_gap_eV": 2.27, "density_g_per_cm3": 6.76, "volume_Å3_per_atom": 11.4, "magnetic_order": "none", "formation_energy_with_spin_orbit_eV_per_atom": -1.716, "band_gap_with_spin_orbit_eV": 2.21, "least_direct_gap_with_spin_orbit_eV": 2.27, "dimensions_of_bonding": 3, "is_polar": false, "nearest_neighbours_Å": {"Zn–O": 2.03, "Sn–O": 2.04}, "neighbours": {"Zn": "6 O (3 at 2.03 and 3 at 2.29 Å) [ZnO₆ octahedron, uneven bonds, angles 74 to 107°]", "Sn": "6 O (3 at 2.04 and 3 at 2.12 Å) [SnO₆ octahedron, angles 82 to 102°]", "O": "2 Zn at 2.03 and 2.29 Å and 2 Sn at 2.04 and 2.12 Å"}, "shortest_distances_of_other_pairs_Å": {"Zn–Sn": 3.02, "Sn–Sn": 3.1, "Zn–Zn": 3.19}, "lowest_mixture_of_other_formulas": [{"formula": "SnO2", "space_group": "P4_2/mnm", "share_of_atoms": 0.6, "formation_energy_eV_per_atom": -1.869, "structure_is_from": "the Materials Project"}, {"formula": "ZnO", "space_group": "P6_3mc", "share_of_atoms": 0.4, "formation_energy_eV_per_atom": -1.636, "structure_is_from": "the Materials Project"}], "energy_above_that_mixture_meV_per_atom": 55}, "measured": ["The measured optical gap is 3.7 eV, at an unstated temperature, by optical absorption, taken here to be of the form with space group R-3 (quoted by Syrotyuk et al., Journal of Nano- and Electronic Physics, 2019)."], "notes_on_the_results": {"notes": ["Through its 6 O, Zn shares a face with 1 Sn, edges with 3 Zn, and corners with 9 Sn. Through its 6 O, Sn shares a face with 1 Zn, edges with 3 Sn, and corners with 9 Zn.", "Another structure of this formula, one from the Materials Project in space group R3c, lies 23 meV per atom below the crystal. That structure has a formation energy of −1.744 eV per atom and 11.2 Å³ per atom, and is listed with 10 atoms in its primitive cell. On its own mesh of k-points, that structure's gap is 2.0 eV in r²SCAN. The Materials Project or the COD lists a sample in that space group.", "The relaxed crystal is itself among the listed phases, one from the Materials Project, and the Materials Project or the COD lists a sample in its space group.", "No moments survive from a start with parallel spins.", "The band gap is indirect, from a point near k = (0.26, −0.12, 0.35) to Γ. The least direct gap lies at Γ. Here k is in the reciprocal axes of the conventional cell."]}, "run_times": {"relaxation_and_ground_state": ["r²SCAN single point, 3 runs (10 atoms): from 4 s (4×4×4 k-mesh) to 10 s (7×7×7 k-mesh) on 4 vCPUs, summing to 24 s.", "r²SCAN relaxation (10 atoms, 98 k-points, 5 steps): 5 s on 4 vCPUs (Intel Xeon 6975P-C).", "r²SCAN single point with band energies, 2 runs (10 atoms, 98 k-points): 4 s (bands at 18 k-points) and 9 s (bands at 91 k-points) on 4 vCPUs (AMD EPYC).", "r²SCAN+SOC single point with band energies (10 atoms, 4×4×4 k-mesh, bands at 9 k-points): 6 s on 4 vCPUs (AMD EPYC).", "Together these used 3.2 vCPU-minutes."]}}